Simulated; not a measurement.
{"formula": "RbNbF5", "space_group": "C2/c", "property": "relaxed structure and formation energy", "method": {"name": "r²SCAN", "program": "dft", "known_error": "On oxides and halides in our tests, it missed measured formation enthalpies by 0.07 eV per atom and volumes by 1% on average. Its competing phases and elements may have used any of our builds. Put on one zero, their energies agreed within 0.13 meV per atom in nine of ten, but about one magnetic run in fifty ended in another state."}, "notes": ["A learned potential took the relaxation's first steps, and DFT finished it. No distortion of lower symmetry was looked for, except any that an order of spins or orbitals brings, so the crystal may be unstable against one.", "The hull is built from a list of measured and predicted phases of these elements, in the same method. Most of those were relaxed by a learned potential and then loosely by DFT, which in a few left the potential's cell as it was.", "In our tests the cohesive energies of 22 transition metals missed by 0.4 eV per atom on average, and a compound carries its elements' errors in proportion.", "A label such as F1 counts that element's sites, in the structure's order.", "The formation energy is relative to bcc Rb, bcc Nb and F₂ molecules.", "Our list of phases has no other structure of this formula, so none was compared.", "r²SCAN can choose the wrong magnetic order, or give one to a crystal that really has none."], "caution": "Some of these results are doubtful; see the notes after them.", "values": {"formation_energy_eV_per_atom": -3.252, "energy_above_hull_meV_per_atom": 61, "cohesive_energy_eV_per_atom": 4.91, "band_gap_eV": 0.71, "gap_is_direct": true, "least_direct_gap_eV": 0.71, "density_g_per_cm3": 3.52, "volume_Å3_per_atom": 18.44, "magnetic_order": "ferromagnetic", "kind_of_order_is_decided_in_this_method": false, "net_moment_μB_per_formula_unit": 1.0, "dimensions_of_bonding": 3, "is_polar": false, "nearest_neighbours_Å": {"Nb–F": 1.94, "Rb–F": 2.85}, "neighbours": {"Rb": "9 F (8 at 2.85 to 2.99 and 1 at 3.39 Å)", "Nb": "6 F (2 at 1.94, 2 at 1.96 and 2 at 2.05 Å) [NbF₆ octahedron]", "F1": "2 Nb at 2.05 Å (158° apart) and 1 Rb at 3.39 Å", "F2": "1 Nb at 1.96 Å and 2 Rb at 2.85 and 2.99 Å", "F3": "1 Nb at 1.94 Å and 2 Rb at 2.95 and 2.97 Å"}, "lowest_mixture_of_other_formulas": [{"formula": "Rb2NbF7", "space_group": "P2_1/c", "share_of_atoms": 0.571, "formation_energy_eV_per_atom": -3.376, "structure_is_by_analogy": true}, {"formula": "RbNbF6", "space_group": "R-3", "share_of_atoms": 0.229, "formation_energy_eV_per_atom": -3.415, "structure_is_by_analogy": true}, {"formula": "Nb2F5", "space_group": "Im-3m", "share_of_atoms": 0.2, "formation_energy_eV_per_atom": -3.022, "structure_is_from": "the Materials Project"}], "energy_above_that_mixture_meV_per_atom": 61}, "structure": {"cell": {"a": 8.057, "b": 7.949, "c": 8.063, "beta": 91.61}, "sites": [["Rb", "4e", 0, 0.475, 0.25], ["Nb", "4a", 0, 0, 0], ["F", "4e", 0, 0.0492, 0.25], ["F", "8f", 0.0353, 0.2409, 0.5392], ["F", "8f", 0.2361, 0.0449, -0.0049]], "relaxed_in": "r²SCAN", "before_relaxation": {"source": "a calculated one from the Alexandria database", "space_group": "C2/c", "cell": {"a": 10.242, "b": 7.872, "c": 8.316, "beta": 112.35}, "sites": [["Rb", "4e", 0, 0.4999, 0.25], ["Nb", "4a", 0, 0, 0], ["F", "4e", 0, 0.0002, 0.25], ["F", "8f", 0.0087, 0.2538, 0.504], ["F", "8f", 0.2074, 0.0122, 0.0975]]}}, "notes_on_the_results": {"notes": ["The crystal's relaxation moved far from the starting structure.", "Through its 6 F, Nb shares corners with 2 Nb (Nb–F–Nb 158°). That count leaves out Rb.", "The magnetic order is undecided, since the lowest states are too close to rank with confidence.", "The band gap is direct, at a point near k = (0.27, 0.07, 0.47). Both edges of the gap belong to the majority spin. The valence bands are as high at the zone-boundary point k = (1, 0, −0.5), to within 0.01 eV. The conduction bands are as low at the zone-boundary point k = (0.5, 0.5, −0.5), to within 0.01 eV. Here k is in the reciprocal axes of the conventional cell.", "Without a U, the gap in r²SCAN of a compound with moments on an open d shell can be several times too narrow."]}, "run_times": {"relaxation_and_ground_state": ["The learned potential PET-MAD, first guess at the structure, which DFT may not use (14 atoms): 11 s on 4 vCPUs (Intel Xeon).", "r²SCAN single point, 4 runs (14 atoms): from 5 s (72 k-points, light settings) to 19 s (36 k-points, spin-polarised) on 4 vCPUs, summing to 40 s.", "r²SCAN single point, 21 runs (spin-polarised): from 5 s (14 atoms, 72 k-points, light settings) to 33 s (28 atoms, 64 k-points, light settings) on 16 vCPUs, summing to 5.0 min.", "r²SCAN relaxation, 3 runs (spin-polarised): from 9 s (14 atoms, 72 k-points, 2 steps) to 79 s (14 atoms, 75 k-points, 21 steps) on 16 vCPUs, summing to 2.1 min.", "r²SCAN single point with band energies, 2 runs (14 atoms, 192 k-points, spin-polarised): 12 s (bands at 163 k-points) and 12 s (bands at 68 k-points) on 16 vCPUs (AMD EPYC).", "Together these used 2.0 vCPU-hours."]}}